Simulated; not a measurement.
{"formula": "BaAgBi", "space_group": "P-6m2", "property": "band gap", "method": {"name": "HSE06, without phonons or spin–orbit coupling, but for the values that name the coupling", "program": "dft", "known_error": "In our tests HSE06 closed several narrow gaps, of up to 0.3 eV, and an optical one of 0.75 eV. A zero can also be false where the real crystal has a lower symmetry."}, "values": {"band_gap_eV": 0.0, "band_gap_with_spin_orbit_eV": 0.0}, "structure": {"cell": {"a": 4.903, "c": 4.776}, "sites": [["Ba", "1a", 0, 0, 0], ["Ag", "1d", "1/3", "2/3", 0.5], ["Bi", "1f", "2/3", "1/3", 0.5]], "relaxed_in": "r²SCAN+rVV10", "starting_structure": "a calculated one from the Alexandria database"}, "ground_state": {"method": "r²SCAN+rVV10", "program": "dft", "energy_above_hull_meV_per_atom": 39, "band_gap_eV": 0.0, "band_gap_with_spin_orbit_eV": 0.0, "magnetic_order": "none"}, "notes_on_the_results": {"notes": ["The valence and conduction bands overlap, by at least 0.28 eV.", "When HSE06 is made self-consistent with spin–orbit coupling, any gap is still under 0.05 eV.", "The remaining notes are on the crystal's structure and ground state.", "The crystal lies 39 meV per atom above another structure of this formula, a measured one (COD 2200912) in space group P6_3/mmc.", "Spin–orbit coupling takes the ground state's density of states at the Fermi level from 0.03 to 0.17 per eV per atom."]}, "run_times": {"this_property": ["HSE06 single point (3 atoms, 6×6×6 k-mesh): 19 s on 16 vCPUs (Intel Xeon).", "HSE06+SOC single point (3 atoms, 6×6×6 k-mesh): 66 s on 16 vCPUs (Intel Xeon).", "Together these used 23 vCPU-minutes."]}}